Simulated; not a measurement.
{"formula": "Zn3Ga2Al3", "space_group": "Cmcm", "property": "relaxed structure and formation energy", "method": {"name": "r²SCAN", "program": "dft", "known_error": "On alloys and other crystals with few anions or none in our tests, it missed measured formation enthalpies by 0.05 eV per atom and volumes by 1.5% on average. Its competing phases and elements may have used any of our builds. Put on one zero, their energies agreed within 0.13 meV per atom in nine of ten, but about one magnetic run in fifty ended in another state."}, "notes": ["The hull is built from a list of measured and predicted phases of these elements, in the same method. Most of those were relaxed by a learned potential and then loosely by DFT, which in a few left the potential's cell as it was.", "The states at the Fermi level are averaged over about 0.1 eV.", "A label such as Zn1 counts that element's sites, in the structure's order.", "The formation energy is relative to hcp Zn, α-Ga and fcc Al.", "Our list of phases has no other structure of this formula, so none was compared."], "structure": {"cell": {"a": 3.866, "b": 11.755, "c": 11.794}, "sites": [["Zn", "4c", 0, 0.0841, 0.25], ["Zn", "8f", 0, 0.0741, 0.5949], ["Ga", "8f", 0, 0.2637, 0.0877], ["Al", "4c", 0, 0.7592, 0.25], ["Al", "8f", 0, 0.4169, 0.5846]], "relaxed_in": "r²SCAN", "before_relaxation": {"source": "a calculated one from the Alexandria database", "space_group": "Cmcm", "cell": {"a": 3.972, "b": 11.86, "c": 11.894}, "sites": [["Zn", "4c", 0, 0.097, 0.25], ["Zn", "8f", 0, 0.0681, 0.5973], ["Ga", "8f", 0, 0.2705, 0.0876], ["Al", "4c", 0, 0.766, 0.25], ["Al", "8f", 0, 0.4156, 0.5875]]}}, "values": {"formation_energy_eV_per_atom": 0.1, "energy_above_hull_meV_per_atom": 100, "cohesive_energy_eV_per_atom": 2.51, "band_gap_eV": 0.0, "states_at_fermi_level_per_eV_per_atom": 0.32, "unenhanced_sommerfeld_coefficient_mJ_per_K2_per_mol_of_atoms": 0.76, "density_g_per_cm3": 5.16, "volume_Å3_per_atom": 16.75, "magnetic_order": "none", "dimensions_of_bonding": 3, "is_polar": false, "nearest_neighbours_Å": {"Zn–Zn": 2.61, "Zn–Al": 2.68, "Ga–Al": 2.72}, "neighbours": {"Zn1": "2 Zn at 2.61 Å, 6 Al (4 at 2.75 and 2 at 2.82 Å) and 2 Ga at 2.85 Å", "Zn2": "2 Zn at 2.61 and 2.84 Å, 5 Al (3 at 2.68 and 2 at 2.87 Å) and 3 Ga (2 at 2.72 and 1 at 3.10 Å)", "Ga": "5 Al (3 at 2.72 and 2 at 2.87 Å), 4 Zn (2 at 2.72, 1 at 2.85 and 1 at 3.10 Å) and 2 Ga at 2.85 Å", "Al1": "4 Zn (2 at 2.68 and 2 at 2.82 Å), 4 Ga at 2.72 Å and 2 Al at 2.84 Å", "Al2": "6 Zn (2 at 2.68, 2 at 2.75 and 2 at 2.87 Å), 3 Ga (1 at 2.72 and 2 at 2.87 Å) and 2 Al at 2.79 and 2.84 Å"}, "lowest_mixture_of_other_formulas": [{"formula": "Al", "share_of_atoms": 0.375}, {"formula": "Zn", "share_of_atoms": 0.375}, {"formula": "Ga", "share_of_atoms": 0.25}], "energy_above_that_mixture_meV_per_atom": 100}, "notes_on_the_results": {"notes": ["DFT reaches this structure both by itself and after a learned potential has taken the relaxation's first steps. No distortion of lower symmetry was looked for, except any that an order of spins or orbitals brings, so the crystal may be unstable against one.", "No lower state came from starting with parallel spins."]}, "run_times": {"relaxation_and_ground_state": ["The learned potential PET-MAD, first guess at the structure, which DFT may not use (16 atoms): 13 s on 4 vCPUs (Intel Xeon).", "r²SCAN single point, 5 runs (16 atoms): from 11 s (108 k-points, light settings) to 23 s (40 k-points, spin-polarised) on 4 vCPUs (Intel Xeon), summing to 84 s.", "r²SCAN single point (16 atoms, 324 k-points): 14 s on 16 vCPUs (Intel Xeon).", "r²SCAN relaxation, 4 runs (16 atoms): from 12 s (80 k-points, 6 steps) to 27 s (324 k-points, 4 steps) on 16 vCPUs (Intel Xeon), summing to 89 s.", "r²SCAN single point with band energies (16 atoms, 180 k-points, bands at 147 k-points): 9 s on 16 vCPUs (AMD EPYC).", "Together these used 36 vCPU-minutes."]}}